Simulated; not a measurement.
{"formula": "YTaO4", "space_group": "P2/c", "property": "each d shell's own U and V, and the gap and moments with them", "method": {"name": "linear response for U and V, starting from the crystal as relaxed in r²SCAN", "program": "dft", "settings": {"element": "Ta"}, "run_in": "PBEsol+U+V", "as_run": ["The DFT code calculated U and V by linear response in PBEsol, without spin and with no atom moved, and repeated that until they were self-consistent."], "by_quantity": ["band gap: PBEsol with its own U and V"], "in_general": "U, the repulsion within a d shell, and V, that with the ligands' p shells, come from their occupations' response to shifted levels, self-consistently in PBEsol, on the ground state's structure and magnetic order. A U belongs to its functional and orbitals, here the 2+ ions'. Gaps missed measured ones by 0.7 eV on average. A 3d oxide's valence top can be falsely O p, as in LiCoO₂. The DFT code calculates the states, their responses and each U and V. Our own scripts take means, gaps and orbitals' shares from its outputs, and the middle of any V that it gives only as a range.", "caveats": ["U and V are calculated, but the orbitals on which they act were chosen here partly for giving gaps nearer to some measured ones, perhaps including this crystal's."]}, "notes": ["The DFT code calculated U and V by linear response in PBEsol, without spin and with no atom moved, and repeated that until they were self-consistent."], "values": {"mean_U_by_linear_response_in_eV": 3.35, "mean_V_to_the_ligands_by_linear_response_in_eV": 0.84, "band_gap_by_PBEsol+U+V_in_eV": 4.81, "largest_moment_of_an_atom_by_PBEsol+U+V_in_μB": 0, "d_share_of_the_valence-band_top_by_PBEsol+U+V_in_%": 3}, "structure": {"cell": {"a": 5.115, "b": 5.459, "c": 5.305, "beta": 96.46}, "sites": [["Y", "2e", 0, 0.234, 0.25], ["Ta", "2f", 0.5, 0.6947, 0.25], ["O", "4g", 0.2512, 0.0841, 0.5994], ["O", "4g", 0.2683, 0.4367, 0.9925]], "relaxed_in": "r²SCAN", "starting_structure": "a measured one from the Crystallography Open Database"}, "notes_on_the_results": {"notes": ["U: Ta 3.35 and Y 2.91 eV. V: Ta–O 0.95 eV at 1.87 Å and 0.66 eV at 2.21 Å, with 0.90 eV at lengths between; Y–O 0.82 eV at 2.29 Å and 0.64 eV at 2.52 Å, with 0.85 eV at lengths between.", "Raising the d levels of one Ta atom drives electrons out of its shell at 0.344 per eV with the potential held, and at 0.165 once the other electrons have responded. U is roughly the difference of those two rates' reciprocals.", "Occupations of the natural d orbitals, out of 1: Ta, 2.72 electrons, 0.33, 0.31, 0.25 × 2, 0.22 of each spin; Y, 1.21 electrons, 0.16 × 2, 0.13, 0.09, 0.07 of each spin.", "Band gap: U and V give 4.81 eV, the same U alone gives 4.53 eV, and plain PBEsol gives 4.06 eV.", "Within 0.3 eV of the k-mesh's band edges, the valence band is 96% O p, and the conduction band 74% Ta d, 11% O p and 11% Y d. Here d is counted on the 2+ ions' orbitals."]}, "run_times": {"this_calculation": ["PBEsol+U+V self-consistent Hubbard parameters by DFPT with ground states and bands (12 atoms, 3×3×3 k-mesh, 4-point q-mesh): 1.9 min on 16 vCPUs (AMD EPYC)."]}}